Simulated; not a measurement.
{"material": "amorphous Sn₃₉In₂₂Zn₂₂Al₁₇ oxide", "nominal_atomic_percent": {"Al": 6.58, "In": 8.51, "O": 61.32, "Sn": 15.09, "Zn": 8.51}, "how_its_cells_were_made": "The learned potential PET-MAD-S 1.6 cooled 6 melts of about 100 atoms (starting temperature 3400 to 4000 K) at 76 to 89 K/ps, with its pressure corrected to DFT's, to 45% of their starting temperature, and then to 300 K in a few ps. VASP, in r²SCAN+rVV10 without spin, then relaxed each glass's atoms and volume at 0 K. Springs kept the hot anions from pairing. So fast a quench leaves more disorder than a real glass has, and the composition may really crystallise or unmix.", "cell": "Number 5 of 6. One cell's values scatter about the glass's.", "atoms_in_the_cell": {"Al": 7, "In": 9, "O": 62, "Sn": 15, "Zn": 8}, "structure": {"method": "A learned potential's quench, last relaxed in r²SCAN+rVV10 by our DFT code.", "cubic_cell_side_angstrom": 10.914, "positions_angstrom": {"Al": [[1.29, 4.9, 1.91], [1.85, 7.84, 6.79], [5.32, 3.6, 5.74], [5.02, 8.76, 0.12], [7.02, 8.19, 2.68], [3.29, 10.69, 8.24], [1.99, 7.73, 0.75]], "In": [[3.25, 10.86, 1.02], [5.85, 1.01, 9.93], [4.72, 8.31, 5.03], [8.43, 9.16, 8.02], [1.0, 9.38, 9.53], [7.9, 2.73, 4.22], [2.66, 0.49, 5.22], [2.58, 5.05, 5.73], [4.8, 6.16, 8.03]], "O": [[2.73, 1.08, 7.2], [7.21, 0.96, 5.42], [9.49, 4.7, 4.25], [8.95, 7.47, 9.14], [3.87, 5.05, 9.55], [7.7, 0.17, 8.47], [6.21, 2.77, 7.28], [4.97, 2.66, 1.54], [10.67, 5.86, 1.56], [8.36, 7.27, 6.37], [8.51, 9.13, 2.07], [6.73, 5.55, 8.86], [8.95, 4.44, 7.28], [9.83, 2.06, 4.86], [4.08, 4.16, 6.91], [0.68, 4.08, 6.27], [2.64, 7.58, 5.2], [10.05, 9.98, 9.1], [10.7, 8.15, 3.67], [2.5, 1.91, 1.3], [9.08, 9.81, 6.14], [4.25, 4.76, 4.44], [1.34, 10.55, 2.02], [4.8, 2.18, 4.75], [0.06, 1.19, 10.61], [1.64, 3.5, 8.66], [9.15, 2.93, 9.33], [6.81, 4.27, 5.13], [9.87, 0.53, 2.42], [1.35, 5.2, 3.93], [5.27, 7.63, 9.66], [1.84, 4.58, 0.2], [10.76, 5.4, 8.99], [3.43, 8.68, 0.86], [6.35, 8.0, 1.01], [0.82, 10.47, 5.17], [6.47, 3.07, 10.18], [8.27, 5.93, 0.54], [5.55, 6.93, 6.29], [5.15, 5.32, 0.96], [0.13, 7.46, 6.72], [7.84, 0.92, 0.11], [1.74, 7.32, 9.97], [0.3, 8.47, 0.67], [5.24, 10.48, 0.36], [5.05, 10.84, 8.29], [6.91, 1.28, 2.82], [2.31, 6.61, 2.08], [8.03, 3.64, 2.31], [2.29, 9.25, 7.69], [5.13, 7.37, 3.24], [2.55, 6.34, 7.51], [4.45, 10.3, 5.53], [6.41, 9.35, 3.88], [0.3, 3.34, 2.32], [3.04, 4.21, 2.22], [3.99, 2.14, 9.8], [7.79, 6.76, 3.41], [1.99, 2.33, 4.31], [10.37, 1.43, 7.66], [3.91, 0.39, 3.12], [2.6, 10.58, 9.89]], "Sn": [[9.6, 6.33, 7.62], [8.92, 5.39, 2.45], [3.63, 2.46, 3.06], [7.42, 3.69, 8.54], [5.76, 0.31, 4.16], [9.3, 0.9, 9.61], [3.79, 3.64, 0.18], [0.53, 1.5, 1.55], [0.21, 3.55, 4.38], [1.89, 5.42, 9.3], [6.48, 6.33, 10.74], [10.21, 0.46, 5.94], [10.5, 9.52, 2.27], [4.22, 5.77, 2.7], [10.69, 3.41, 8.0]], "Zn": [[7.15, 6.14, 5.25], [1.36, 7.16, 3.79], [7.99, 0.06, 1.81], [3.34, 2.7, 8.05], [6.32, 0.75, 7.09], [6.92, 2.67, 1.15], [9.96, 6.81, 10.82], [9.7, 8.19, 5.26]]}}, "density": {"method": "The volume that VASP's r²SCAN+rVV10 gave after the learned potential's quench.", "known_error": "It was 4% from the measured density (root mean square) in 45 oxide glasses and dense films.", "g_per_cm3": 5.77}, "thermal_conductivity": {"method": "Calculated by the harmonic theory of Allen and Feldman, in r²SCAN+rVV10 without spin, by our plane-wave PAW DFT code. That relaxed the cell's atoms again at its volume, to 0.003 eV/Å, and found its force constants by perturbation theory, at 500 eV and Γ. They were interpolated to 4×4×4 wavevectors, with the long-ranged forces of the Born charges. A mode's diffusivity sums its couplings to the others by the heat flux, and we gave that sum's delta function a Gaussian's standard deviation of 1.1 meV, which is four spacings of the lower half of the modes. The modes have Bose–Einstein statistics, and the structure is frozen at every temperature. Anharmonicity, the long free paths of sound waves, any electrons' heat and a film's interfaces are left out.", "known_error": "It usually reads low, and it failed its check on films. For about 55 bulk oxide glasses at room temperature, it gave a median 0.8 of the measured value, and 0.65 to 1.1 for eight in ten. About a quarter of those were measured as diffusivities, which we multiplied by our own heat capacities. For 19 oxide and nitride films the median was 0.8 too, but that range was 0.5 to 1.6, and it predicted the changes between one laboratory's films no better than assuming none. In–Zn and In–Ga–Zn oxides read 0.45 to 0.75, and no oxide of Hf or Zr could be checked. Other temperatures are nearly unchecked, and the cold values can be much lower still, as Si₃N₄'s was at 100 K.", "at_300_k_w_per_m_k": 0.729, "along_x_y_and_z_at_300_k_w_per_m_k": [0.735, 0.717, 0.736], "by_temperature_w_per_m_k": {"100 K": 0.408, "150 K": 0.535, "200 K": 0.623, "250 K": 0.685, "300 K": 0.729, "400 K": 0.785, "500 K": 0.815, "600 K": 0.834}}, "dielectric_response": {"method": "Perturbation theory in r²SCAN+rVV10 by our DFT code, on a shifted 2×2×2 mesh, with the ions' part from the harmonic modes at Γ. One soft mode can dominate that part in a cell.", "known_error": "These weren't themselves checked against measurements. In 356 oxide cells both constants were a median 2% above those of a method in VASP, whose static constant erred by about 25% against measured oxides. That one was 1.6 to 1.8 times too high for five of nine films with much La or Zr, and only 0.4 to 0.6 of the four highest measured constants, those of Nb₂O₅, SrTa₂O₆, LaLuO₃ and a bismuth borate.", "electronic_dielectric_constant": 3.94, "static_dielectric_constant": 14.0, "mean_born_charges_e": {"Al": 2.9, "In": 3.23, "O": -2.01, "Sn": 3.85, "Zn": 2.18}}, "run_times": ["r²SCAN+rVV10 relaxation, perturbation theory with a field and Allen–Feldman sums in our DFT code (101 atoms): 588 s on 16 vCPUs (AMD EPYC)."]}